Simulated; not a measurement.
{"formula": "AgZn2InS4", "space_group": "I-42m", "property": "point defect", "of": {"defect": "Sr on Ag's site"}, "method": {"name": "r²SCAN supercell at one k-point, searched from several starting structures in PBEsol, corrected for its size, and set against HSE06's band edges", "program": "VASP 6.6.1, with our DFT code for the band edges and the permittivity, and pydefect 0.10.1 for the correction"}, "notes": ["Charges from +1 to −1 were calculated, in a supercell of 48 atoms whose images lie 10.5 Å apart. There, at one mean-value k-point, away from Γ, VASP relaxed eight defect structures with PBEsol, and then, with r²SCAN, the best at each charge that the defect held. A relaxation stops, often at its first step in the second functional, once it is predicted to gain under 4 meV more in the first or 8 meV in the second, and that gain is counted. One that runs out of steps may have up to 50 meV left. The size correction (after Kumagai and Oba) uses a static permittivity of 9.1 to 9.3 by axis.", "Only the nearest neighbours are listed, so longer bonds may be left out.", "The remaining notes are on the crystal's structure and ground state.", "r²SCAN puts Cu's and Ag's filled d levels too high, so such a compound's gap is typically 0.6 to 1.1 eV too narrow, and can close."], "caution": "Some of these results are doubtful; see the notes after them.", "structure": {"cell": {"a": 5.588, "c": 11.236}, "sites": [["Ag", "2a", 0, 0, 0], ["Zn", "4d", 0, 0.5, 0.25], ["In", "2b", 0, 0, 0.5], ["S", "8i", 0.2455, 0.2455, 0.3637]], "relaxed_in": "r²SCAN", "starting_structure": "a calculated one, made by putting other elements into a structure from the Materials Project or the Crystallography Open Database and relaxing it with the learned potential PET-OMat"}, "values": {"host_band_gap_eV": 2.18, "stable_charges": [1, 0], "transition_levels": [{"charges": "+1/0", "above_valence_band_eV": 2.15, "below_conduction_band_eV": 0.03, "kind": "shallow donor"}], "formation_energy_with_fermi_level_at_valence_band_top_eV": {"+1": 0.41, "0": 2.55}, "formation_energy_with_fermi_level_in_mid_gap_eV": 1.5, "growth_for_these_energies": {"favours_the_defect": "most", "chemical_potentials_from_elements_at_0_K_eV": {"Sr": -4.44, "Ag": 0.0}, "in_equilibrium_with": ["the phases into which the crystal would decompose, in its place", "elemental Ag", "solid AgInS₂ from the Materials Project", "solid SrIn₂S₄ from the Materials Project"]}}, "ground_state": {"method": "r²SCAN", "program": "our DFT code", "energy_above_hull_meV_per_atom": 18, "magnetic_order": "none"}, "notes_on_the_results": {"notes": ["Aligned by the mean electrostatic potential, HSE06's valence-band top lies 0.46 eV below r²SCAN's, and its conduction-band bottom 0.20 eV above r²SCAN's, whose gap is 1.52 eV with the supercell's settings. Unless it is said below, a deep level stays put while those edges move, so its depth changes by that edge's shift.", "The level (+1/0) is shallow: no deeper state of its electron was found by a search that began in PBEsol, and a hydrogen-like model with a calculated band mass of 0.18 free-electron masses binds it by roughly 0.03 eV.", "At a charge of +1, it has 4 S at 2.75 Å, where Ag had 4 S at 2.53 Å.", "These energies put the crystal 18 meV per atom above its competing phases of other formulas, which is within the functional's error, so it is taken as level with them, which narrows the chemical potentials' range or fixes them.", "With the Fermi level at the valence-band top, the formation energy is 5.64 eV at a charge of −1. By these runs that charge is never stable, and in a larger cell the defect may not keep it."], "on_the_method": {"known_error": "Twenty donors' levels were 0.15 eV from measured ones on average, but the seven deeper than 0.1 eV were 0.4 off and the worst 1.4; formation energies were 0.5 eV off for Schottky and Frenkel pairs, nearly all in halides, and a like calculation of neutral oxygen vacancies was 0.8 eV off."}}, "run_times": {"this_property": ["Our DFT code, r²SCAN single point (8 atoms, 75 k-points): 9 s on 4 vCPUs (AMD EPYC).", "Our DFT code, HSE06 single point (8 atoms, 75 k-points): 25 s on 16 vCPUs (AMD EPYC).", "Our DFT code, r²SCAN single point with band energies (8 atoms, 147 k-points, bands at 4 k-points): 10 s on 4 vCPUs (AMD EPYC).", "Our DFT code, r²SCAN DFPT Γ-point phonons, permittivity and Born charges with their ground state (8 atoms, 5×5×5 k-mesh, 7×7×7 k-mesh for the density and further k-points of its own for the field's response): 28 s on 16 vCPUs (AMD EPYC).", "pydefect, finite-size charge corrections, 13 runs: 2 to 3 s each on 4 vCPUs, summing to 29 s.", "Its runs, timed or not, include those on the perfect crystal, and any on an element, but not those behind its hull of competing phases."]}}